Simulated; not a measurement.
{"formula": "CaCeBr6", "space_group": "C2/m", "property": "refractive index and optical absorption", "method": {"name": "r²SCAN+rVV10 by independent particles, moved to HSE06's gap, without excitons, local fields, phonons or spin–orbit coupling", "program": "dft", "known_error": "In our tests on 54 crystals with direct gaps over 1.2 eV, it missed the refractive index measured below the gap by 3% on average, while Abbe numbers were about a quarter too high, and absorption near the edge was often only half the measured."}, "notes": ["Local fields would lower the index and the absorption most for light polarised perpendicular to its layers. In our tests on four layered semiconductors, that index less the one within the layers was 0.2 to 0.6 too high, so a large birefringence may be half the real one, and a small one many times too small or of the wrong sign. r²SCAN+rVV10 misplaces the f levels of Ce, so the transitions from or to them are unreliable.", "The onsets share the error of HSE06's gap. In our three tests on gaps that end in an empty f level, HSE06 without spin–orbit coupling lay 0 to 1.1 eV above the measured optical gap.", "Coordinates of k are in the reciprocal axes of the conventional cell.", "The remaining notes are on the crystal's structure and ground state.", "r²SCAN leaves the 4f electron of trivalent Ce at the Fermi level, which can make an insulator a metal. A partly filled 4f shell has several states in r²SCAN, and a calculation can end in one that is up to 0.1 eV per atom above the lowest.", "The gap of a halide in r²SCAN+rVV10 is typically 25 to 35% too narrow, by our tests."], "caution": "Some of these results are doubtful; see the notes after them.", "values": {"refractive_index_at_long_wavelengths": 1.98, "electronic_permittivity": 3.91, "refractive_index_at_589_nm": 2.16, "refractive_index_at_589_nm_by_polarisation": {"along b": 2.1, "at 52° from c": 2.16, "at 35° from a": 2.21}, "birefringence_at_long_wavelengths": 0.05, "birefringence_at_589_nm": 0.107, "abbe_number": null, "onset_of_direct_absorption_at_1_per_μm_eV": 2.54, "onset_above_band_gap_eV": 0.2, "onset_of_direct_absorption_at_10_per_μm_eV": 2.65, "direct_absorption_at_589_nm_per_μm": 0, "efficiency_of_an_ideal_solar_cell_0.5_μm_thick_by_direct_absorption_percent": 11.3}, "structure": {"cell": {"a": 7.032, "b": 11.627, "c": 7.006, "beta": 107.16}, "sites": [["Ca", "2a", 0, 0, 0], ["Ce", "2d", 0, 0.5, 0.5], ["Br", "4i", 0.2488, 0, 0.7386], ["Br", "8j", 0.2384, 0.3345, 0.7473]], "relaxed_in": "r²SCAN+rVV10", "starting_structure": "a calculated one from the Alexandria database"}, "ground_state": {"method": "r²SCAN+rVV10", "program": "dft", "energy_above_hull_meV_per_atom": 32, "magnetic_order": "none"}, "notes_on_the_results": {"notes": ["Every transition is moved up by 1.14 eV, which makes the least direct gap 2.38 eV, as in HSE06. The band gap in HSE06 is 2.34 eV, and without phonons nothing is absorbed between the two.", "The transition across r²SCAN+rVV10's least direct gap, at a point near k = (0.6, 0, −0.61), is forbidden or nearly so: its Kane energy 2|p|²/m is under 0.01 eV. No transition at that point up to 3.0 eV higher has a mean Kane energy of 1 eV.", "Some polarisation reaches 1 per μm at 2.52 eV, and at 2.60 eV all of them do, a spread of 0.08 eV. The first polarisation lies at 33° from a and the last along b, 90° apart.", "Up to 9 eV, the mean ε₂, smoothed by 0.1 eV, has peaks of 3.1 at 2.9 eV, 2.0 at 4.9 eV, 4.8 at 6.6 eV and 2.3 at 7.6 eV.", "The mean index rises by 0.4576 from 656 to 486 nm, for an Abbe number of 2.5, which doesn't count, since the crystal absorbs at or near those wavelengths.", "Sunlight (AM1.5G) offers 8.4 mA/cm² above the band gap of 2.34 eV, of which a film 500 nm thick on a mirror, with no reflection at its front, absorbs 6.0. With only the radiative loss of a perfect absorber with that gap, a film's efficiency would be 11.3%.", "Spin–orbit coupling, which is left out, narrows the band gap by 0.10 eV, and may move the onsets by as much.", "The remaining notes are on the crystal's structure and ground state.", "Its Ce comes out tetravalent, with no moment, which is doubtful in a compound without N, O, F or Cl: in our tests Ce was trivalent in all 30 such compounds that had a gap and a measured structure, though most of their formulas ask for that. So the real crystal, if it exists, may have moments on Ce, and then a narrower gap or none, whatever the method's usual error."]}, "run_times": {"this_property": ["HSE06 single point with band energies (8 atoms, 63 k-points, bands at 9 k-points): 1.9 min on 16 vCPUs (AMD EPYC).", "r²SCAN+rVV10 single point with independent-particle optics (8 atoms, 4×4×4 k-mesh, 97 bands, k·p interpolation between the k-points): 76 s on 4 vCPUs (Intel Xeon).", "r²SCAN+rVV10 single point with independent-particle optics (8 atoms, 4×4×4 k-mesh, 1 k-point for the optics, 31 empty bands): 84 s on 4 vCPUs (Intel Xeon).", "Together these used 41 vCPU-minutes."]}}